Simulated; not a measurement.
{"formula": "Ti2Mn2Ir2ZnAl", "space_group": "P-4m2", "property": "altermagnetism and spin splitting", "method": {"name": "r²SCAN", "program": "dft", "known_error": "Its classing of a given order agreed with a second analysis for all 137 antiferromagnets in our tests, so it is as sure as the calculated order and structure."}, "notes": ["In the calculated order, spins are opposed in half of the Mn–Mn pairs at 4.24 Å and in half at 4.35 Å. The real crystal's pattern can be another.", "The values leave out spin–orbit coupling.", "The remaining notes are on the crystal's structure and ground state.", "r²SCAN can give a metal moments that are too large, or that the real one lacks, and can choose the wrong order."], "values": {"is_altermagnet": false, "largest_spin_moment_within_a_sphere_μB": 3.65, "best_other_order_less_best_altermagnet_meV_per_magnetic_atom": -36}, "structure": {"cell": {"a": 4.408, "c": 5.903}, "sites": [["Ti", "1a", 0, 0, 0], ["Ti", "1c", 0.5, 0.5, 0.5], ["Mn", "2g", 0, 0.5, 0.2431], ["Ir", "2g", 0, 0.5, 0.7433], ["Zn", "1b", 0.5, 0.5, 0], ["Al", "1d", 0, 0, 0.5]], "relaxed_in": "r²SCAN", "starting_structure": "a calculated one from the Open Quantum Materials Database"}, "ground_state": {"method": "r²SCAN", "program": "dft", "energy_above_hull_meV_per_atom": 27, "magnetic_order": "antiferromagnetic"}, "notes_on_the_results": {"notes": ["It isn't an altermagnet, since a translation takes one spin's atoms to the other's, which makes the two spins' bands the same at every k-point. Of the orders that were searched, the best altermagnet lies 36 meV per Mn higher. That compares the best order of each sort on the structure and k-points of the search's rougher runs, and so leaves out what each gains by relaxing."]}}